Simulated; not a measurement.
{"film": "amorphous InGaZnO₄ of low density (5.53 g/cm³)", "defect": "one H in an oxygen vacancy", "method": "Plane-wave PAW DFT in VASP 6.6.1, with the potentials In_d, Ga_d_GW, Zn, O and H, at 450 eV, in a periodic amorphous cell of about 72 metal atoms, made self-consistent at the one k-point (¼, ¼, ¼). Each run begins with a rough one in PBEsol, which in a charged cell gives a BRMIX warning, as it starts from neutral atoms. Every run is a single point at a structure that r²SCAN relaxed in our DFT code, in a cell that a learned potential had quenched. A defect's structure is a minimum from a search about one site. It needn't be the lowest there, nor its charge the stable one. The cell has one defect for about 100 O, and a uniform background cancels any charge. Its O are matched to the perfect film's by the least movement, which also names any vacant site, and a distance from the defect is from the nearest of that site and its H. r²SCAN and LAK are meta-GGAs, and HSE06 is a screened hybrid. A shift is a core electron's binding energy, as XPS sees it, less its element's mean in the perfect cell. An initial-state shift has no hole, and is that of the depth of r²SCAN's 1s level, for the metals too. A shift with the hole comes from the cost in total energy of taking an electron from one atom's O 1s, In 3d, Ga 2p or Zn 2p shell and out of the cell, while the valence electrons relax, without spin, and the atoms and the other core electrons are held. That cost less the 1s level's depth is set against its mean over eight O, or two atoms of that metal, drawn at random from the perfect cell, and the difference is added to the initial-state shift. A defect's cell is aligned with the perfect one on the levels of the half of the atoms that lie furthest from the defect. The atoms described are any hydroxyl's O, the nearest metal to any H on metal and, where electrons are trapped, the nearby metal or pair of metals whose spheres gain most s electrons in r²SCAN. Beside an H, those must also match the metals that hold the electrons in our DFT code. If that leaves no O or no metal, the most changed one is added, which is that within 4 Å whose 1s level the defect moves most, up or down. In, Ga and Zn count as bonded to O within 2.65, 2.35 and 2.5 Å, and to H within 2.45, 2.2 and 2.25, and H to O within 1.3.", "film's_making": "The film is modelled by 8 cubic, periodic and stoichiometric cells of 168 atoms, with no surface and no hydrogen of their own. A learned potential cooled each from a melt, at 10 K/ps from 1,900 to 700 K, in a swollen box that it then released, which left it less dense, with wider voids. r²SCAN relaxed the cells to zero pressure, though a cube keeps a shear stress of about 1 GPa, and aged them: it put a vacancy (neutral, and +2) or a proton at each O, or a hydride beside each metal atom, relaxed, undid that and relaxed again, and kept any form that was over 0.04 eV lower with no O–O or metal–metal bond. A wider search can still find lower ones. A sputtered or ALD film isn't made so, and its structure may differ.", "known_errors": "An initial-state shift can have the wrong sign beside a defect: in our first 450 or so defects, r²SCAN's hole added 0.4 to 1.0 eV at a hydroxyl, and took 0.3 to 1.0 eV from a metal with trapped electrons, 0.2 ± 0.1 from a hydride's metal and 0.1 ± 0.2 from an O beside a vacancy. Beside a charged defect that was alone, with no free carriers, the shifts would be roughly 0.2 eV higher for each positive charge and lower for each negative one, which can be 100% of them, and that isn't added. The few drawn atoms leave the zero of the shifts with a hole unsure by about 0.04 eV, or 8% of a shift of 0.5 eV. In five defects' cells, a cutoff of 600 eV or four k-points moved r²SCAN's shifts by at most 0.01 eV, or 2% of their mean size. Between gases, such shifts were within about 5% of those of PySCF with all electrons, though each metal had only two or three gases. No larger cell was tried, and no second code has repeated a film.", "lab_check": "Against hydroxyls' measured O 1s shifts in eight crystalline hydroxides and oxyhydroxides, r²SCAN's were 14% (0.16 eV) off on average, mostly too small, which passes our bar of 25%. LAK's and HSE06's were 12% off. In amorphous InGaZnO₄, ZnGa₂O₄ and ZnAl₂O₄, seven separations of O 1s from a metal's line, less the same in that metal's own oxide, were 92% (0.23 eV) off in r²SCAN, which misses that bar, though the sources themselves scatter by 0.1 to 0.3 eV. The shifts of metal–metal bonds in GaSe and InSe had the right sign and were 33% too small, but are too few for a test. No shift at a vacancy or a hydride was checked.", "series": "XPS shifts: single H atoms in oxygen vacancies in amorphous InGaZnO₄ of low density (5.53 g/cm³)", "cell": {"name": "cell 4, site 130", "atoms_with_no_defect": "In24 Ga24 Zn24 O96", "side_Å": 13.16, "film's_density_g/cm³": 5.53}, "charge": "−1", "hydrogen_is": "H on metal", "metals_about_the_vacant_site_in_the_perfect_film": "In2GaZn", "atoms_within_4_Å_of_the_defect_or_described_below,_by_their_numbers_in_this_cell,_xyz_in_Å": "the vacant site: 0.36 -0.04 0.59; H 167: 0.00 0.00 0.00; Ga 30: -0.45 1.65 -0.09; Zn 70: 0.82 -1.48 -0.56; In 19: 2.63 1.17 0.36; O 142: -0.76 2.02 1.68; O 73: -0.16 -1.63 2.66; O 117: 2.57 -0.61 -0.85; O 122: 1.21 2.37 -0.56; In 4: -1.47 0.23 2.68; O 150: -1.50 2.10 -1.48; O 152: 2.16 1.50 2.40; O 79: -2.88 -0.01 1.01; O 136: 1.80 -2.75 0.73; O 133: -0.07 -2.54 -1.83; Ga 39: 1.52 -2.25 2.56; O 99: 0.09 -0.23 -3.32; In 15: -3.14 -0.19 -1.25; Ga 29: -1.39 0.86 -2.99; Zn 55: 0.65 2.39 3.17; O 106: -0.18 0.89 4.20; O 82: 4.20 0.12 1.46", "about_this_form": ["Its H is bonded as at charge +1, and metals nearby trap the two further electrons. Except in Ga-rich films with no In, such forms nearly always lie over their site's form at +1 in HSE06, even with the Fermi level at the conduction edge."], "atoms": [{"line": "O 1s of atom 150", "is": "the most changed O within 4 Å", "neighbours_(and_how_many_O_each_metal_has)": "Ga at 1.80 Å (3 O), Ga at 1.96 Å (4 O), Zn at 2.13 Å (5 O)", "from_the_defect_Å": 2.98, "in_the_perfect_film": "Ga at 1.83 Å (4 O), Ga at 1.83 Å (4 O), In at 2.08 Å (5 O)", "moved_from_there_Å": 0.94, "initial-state_shift_in_r²SCAN_eV": -0.09, "of_which_the_change_from_the_perfect_film_eV": -0.94, "shift_with_the_hole_eV": {"r²SCAN": -0.3, "LAK": -0.32, "HSE06": -0.36}}, {"line": "Ga 2p of atom 30", "is": "the nearest metal to an H on metal", "neighbours": "O at 1.80, 1.84 and 1.87 Å; H at 1.72 Å; nearest metal In at 3.15 Å", "from_the_defect_Å": 1.72, "in_the_perfect_film": "O at 1.83, 1.84, 1.85 and 1.86 Å; nearest metal In at 2.90 Å", "moved_from_there_Å": 0.16, "initial-state_shift_in_r²SCAN_eV": 0.51, "of_which_the_change_from_the_perfect_film_eV": 0.24, "shift_with_the_hole_eV": {"r²SCAN": 0.26, "LAK": 0.25, "HSE06": 0.28}}, {"line": "In 3d of atom 15", "is": "a metal with a share of the trapped electrons", "neighbours": "O at 2.08, 2.27 and 2.52 Å; nearest metal Ga at 2.68 Å", "from_the_defect_Å": 3.38, "in_the_perfect_film": "O at 2.01, 2.08, 2.10, 2.14 and 2.28 Å; nearest metal In at 2.99 Å", "moved_from_there_Å": 1.16, "s_electrons_gained_in_r²SCAN": 0.26, "initial-state_shift_in_r²SCAN_eV": 0.22, "of_which_the_change_from_the_perfect_film_eV": 0.17, "shift_with_the_hole_eV": {"r²SCAN": -0.35, "LAK": -0.32, "HSE06": -0.4}}], "other_atoms_within_4_Å": {"columns": "the atom (and its neighbours), its distance from the defect in Å, its initial-state shift in r²SCAN, and the change in that from the perfect film, in eV", "rows": ["Zn 70 (3 O and 1 H, was 4 O) 1.78 0.87 0.84", "In 19 (5 O, was 6 O) 2.58 0.41 0.23", "O 142 (InGaZn2) 2.59 0.30 0.23", "O 73 (InGaZn) 2.66 0.07 0.22", "O 117 (In2Zn2) 2.70 0.49 0.48", "O 122 (InGa2) 2.72 0.60 0.11", "In 4 (6 O) 2.79 0.25 0.07", "O 152 (InGaZn) 2.98 0.03 0.28", "O 79 (In4) 3.05 0.07 0.14", "O 136 (InGaZn2) 3.07 0.65 0.10", "O 133 (InGaZn) 3.14 0.20 -0.04", "Ga 39 (4 O) 3.18 0.50 0.17", "O 99 (InGa2) 3.33 -0.29 -0.19", "Ga 29 (4 O) 3.41 -0.06 -0.21", "Zn 55 (4 O) 3.56 0.03 0.05", "O 106 (InGaZn) 3.77 -0.21 -0.03", "O 82 (InGa2, was In2Ga2) 3.94 -0.05 -0.11"]}, "initial-state_shifts_in_r²SCAN_of_the_cell's_95_O": {"mean_change_from_the_perfect_film_of_the_12_within_4_Å_eV": 0.02, "greatest_eV": {"here": 0.89, "at_the_same_sites_in_the_perfect_film": 0.95}, "number_over_+0.8_eV": {"here": 2, "at_the_same_sites_in_the_perfect_film": 4}}, "rough_addition_to_the_shifts_beside_the_defect_if_it_were_alone,_with_no_background_or_free_carriers,_as_a_point_charge_in_the_film's_calculated_static_permittivity_eV": -0.23, "mean_seconds_for_one_hole_on_16_vCPUs,_with_the_last_two_starting_from_r²SCAN's_orbitals": {"the start in PBEsol": 247, "r²SCAN": 422, "LAK": 502, "HSE06": 2558}, "run_times": ["r²SCAN ground state, with core levels and field gradients, in VASP, 2 runs (168 atoms): 605 to 607 s each on 16 vCPUs (AMD EPYC).", "single points with a core hole in r²SCAN, then LAK, then HSE06, in VASP, 3 runs (168 atoms): 3,624 to 3,837 s each on 16 vCPUs (Intel Xeon).", "LAK ground state, with core levels and field gradients, in VASP (168 atoms): 627 s on 16 vCPUs (Intel Xeon).", "HSE06 ground state, with core levels and field gradients, in VASP (168 atoms): 3,430 s on 16 vCPUs (AMD EPYC)."]}